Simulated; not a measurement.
{"formula": "Pb9(ClO4)2F16", "space_group": "R-3", "property": "spin–orbit splittings at the band edges", "method": {"name": "r²SCAN with spin–orbit coupling", "program": "dft", "known_error": "In our tests on 11 semiconductors with no atom heavier than tellurium, r²SCAN's split-off energies were typically 5% under the measured ones (in Carrier and Wei, arXiv:cond-mat/0403409), while its gaps are usually too narrow, and its spin splittings have had only one test against measurement (Sakano et al., arXiv:1205.3005)."}, "notes": ["The bands, and so the gap, were made self-consistent with spin–orbit coupling, with no atom moved.", "The crystal has an inversion, which with time reversal keeps every level twofold, so no band's spins are split.", "The ground state's gap with the coupling is from another run, whose band edges were sought in another way.", "Coordinates of k are in the reciprocal axes of the conventional cell.", "The remaining notes are on the crystal's structure and ground state.", "The gap of a halide in r²SCAN+rVV10 is typically 25 to 35% too narrow, by our tests.", "With spin–orbit coupling a gap in r²SCAN+rVV10 is usually too narrow, so it needn't be nearer the real one than the gap without."], "caution": "The crystal's structure or ground state is in some doubt; see the notes after the results.", "structure": {"cell": {"a": 7.328, "c": 36.784}, "sites": [["Pb", "3a", 0, 0, 0], ["Pb", "6c", 0, 0, 0.3419], ["Pb", "18f", 0.0088, 0.36, 0.4181], ["Cl", "6c", 0, 0, 0.1584], ["O", "6c", 0, 0, 0.198], ["O", "18f", 0.0359, 0.8337, 0.1454], ["F", "6c", 0, 0, 0.068], ["F", "6c", 0, 0, 0.2732], ["F", "18f", 0.0058, 0.2374, 0.5986], ["F", "18f", 0.0068, 0.3563, 0.3549]], "relaxed_in": "r²SCAN+rVV10", "starting_structure": "a measured one from the Crystallography Open Database"}, "values": {"r²SCAN_gap_without_the_coupling_eV": 5.31, "r²SCAN_gap_with_the_coupling_eV": 4.94, "valence_top_at": "Γ", "conduction_bottom_at": "zone-boundary point k = (0.5, 0, 0.5)", "valence_spin_splitting_meV": 0, "valence_spin_splitting_coefficient_α_eV_Å": 0, "conduction_spin_splitting_meV": 0, "conduction_spin_splitting_coefficient_α_eV_Å": 0}, "ground_state": {"method": "r²SCAN+rVV10", "program": "dft", "energy_above_hull_meV_per_atom": 43, "magnetic_order": "none"}, "notes_on_the_results": {"notes": ["Without the coupling, neither edge is a threefold level that lies clear of the other bands, so no split-off energy is given.", "The remaining notes are on the crystal's structure and ground state.", "The ground state's band edges weren't searched for again with spin–orbit coupling, so its gap with that may be too wide."]}, "run_times": {"this_property": ["r²SCAN single point, 2 runs (35 atoms): 14 s (25 k-points) and 38 s (75 k-points) on 4 vCPUs (Intel Xeon).", "r²SCAN single point with band energies, 2 runs (35 atoms, 25 k-points): 64 s (bands at 41 k-points) and 66 s (bands at 33 k-points) on 4 vCPUs (Intel Xeon 6975P-C).", "r²SCAN single point with band energies (35 atoms, 25 k-points, bands at 30 k-points): 13 s on 16 vCPUs (AMD EPYC).", "r²SCAN+SOC single point with band energies (35 atoms, 25 k-points, with a search for the band edges over many further k-points): 43 s on 16 vCPUs (AMD EPYC).", "Together these used 27 vCPU-minutes."]}}